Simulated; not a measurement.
{"formula": "La2TaRh3Ge4", "space_group": "P-4m2", "property": "plasma frequency and Fermi velocity", "method": {"name": "r²SCAN", "program": "The DFT code and BoltzTraP2 26.3.1", "known_error": "In our tests on 28 metals, its plasma frequencies missed the measured ones by 13% in the median and were mostly too high, most of all in the magnets Fe and FeSn, at 1.7 and 2.6 times the measured."}, "notes": ["BoltzTraP2 interpolated the bands from 276 irreducible k-points. The sums over the Fermi surface are at 300 K, without spin–orbit coupling. The plasma frequency is Drude's, unscreened. All electrons are taken to have one mean free path λ, which isn't calculated. Correlations that make electrons heavier are left out."], "values": {"plasma_frequency_eV": 3.32, "rms_fermi_velocity_1e5_m_per_s": 3.49, "resistivity_times_mean_free_path_1e-16_ohm_m2": 18.2, "lowest_plasma_frequency_eV": 1.96, "highest_plasma_frequency_eV": 3.82, "resistivity_times_mean_free_path_along_best_axis_1e-16_ohm_m2": 14.9, "resistivity_times_mean_free_path_along_worst_axis_1e-16_ohm_m2": 32.7}, "structure": {"cell": {"a": 4.224, "c": 10.787}, "sites": [["La", "2g", 0, 0.5, 0.2618], ["Ta", "1a", 0, 0, 0], ["Rh", "1b", 0.5, 0.5, 0], ["Rh", "2g", 0, 0.5, 0.6203], ["Ge", "1c", 0.5, 0.5, 0.5], ["Ge", "1d", 0, 0, 0.5], ["Ge", "2g", 0, 0.5, 0.855]], "relaxed_in": "r²SCAN", "starting_structure": "a calculated one from the Alexandria database"}, "ground_state": {"method": "r²SCAN", "program": "dft", "energy_above_hull_meV_per_atom": 95, "magnetic_order": "none"}, "notes_on_the_results": {"notes": ["The plasma frequency is 3.82 eV in the ab plane and 1.96 along c, with a root mean square of 3.32. On their own k-mesh, these sums have 0.67 states per eV and atom at the Fermi level.", "The resistivity times λ is 14.9 × 10⁻¹⁶ Ω m² in the ab plane and 32.7 along c, with a harmonic mean of 18.2."]}, "run_times": {"this_property": ["r²SCAN single point with band energies (10 atoms, 256 k-points, bands at 50 k-points): 22 s on 4 vCPUs (AMD EPYC).", "r²SCAN single point with band energies, 4 runs (10 atoms, 256 k-points): from 9 s (bands at 276 k-points) to 37 s (bands at 320 k-points) on 16 vCPUs, summing to 87 s.", "BoltzTraP2, band interpolation and Boltzmann transport, 3 runs (10 atoms, 8 bands): from 3 s (50 irreducible k-points) to 4 s (276 irreducible k-points) on 4 vCPUs (Intel Xeon), summing to 11 s.", "Together these used 25 vCPU-minutes."]}}